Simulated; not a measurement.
{"formula": "WO(PO4)", "space_group": "Pna2_1", "property": "electric field gradients and quadrupole couplings", "method": {"name": "r²SCAN+U (U = 3 eV on W)", "program": "dft", "known_error": "In our tests on 74 crystals, none a known magnet or with a U, 83 quadrupole couplings lay typically 10% from the measured ones, but small ones can be far off, and in four salts with nearly degenerate d orbitals Fe's Mössbauer splittings were mostly 1.6 to 3 times too large."}, "notes": ["The gradients are for atoms at rest. Vzz is the tensor's principal value of largest size. A coupling is the size of eQVzz/h, for the isotope's tabulated quadrupole moment Q (Stone, IAEA, INDC(NDS)-0833, 2021). A site's number counts its element's sites in the structure's order.", "Spin–orbit coupling is left out, which can move the gradients at and beside W. In our tests it moved some heavy elements' by next to nothing, and Bi's in Bi₂Se₃ by over half.", "We haven't compared a gradient at W with measurement, so the known error doesn't cover it.", "The gradients are those of the magnetic state, whose order, uneven filling of the orbitals or slight distortion can give a site a gradient or an asymmetry that the structure's symmetry forbids. Where it makes a site's atoms differ, the largest is given. An NQR line leaves out the hyperfine field of that order, which would split it.", "The remaining notes are on the crystal's structure and ground state.", "A real form can lie above another if it is made at high pressure or temperature. DFT can also misrank two forms, as r²SCAN puts rutile above anatase, and hcp Co above bcc.", "The gap in r²SCAN+U may be too narrow, but a U on Mo or W can also open a gap in a crystal that is really a metal.", "The magnetic orders were compared without spin–orbit coupling, which is strong on W, and can change which is lowest.", "r²SCAN+U can choose the wrong magnetic order, or give one to a crystal that really has none.", "A U can give moments to a compound with one d electron that really has none, as it does the metal SrVO₃, and VO₂, whose ions really pair."], "caution": "The crystal's structure or ground state is in some doubt; see the notes after the results.", "structure": {"cell": {"a": 11.3, "b": 6.602, "c": 5.256}, "sites": [["W", "4a", 0.0614, 0.1677, 0], ["P", "4a", 0.1558, 0.47, 0.4924], ["O", "4a", 0.0074, 0.0213, 0.3054], ["O", "4a", 0.0868, 0.667, 0.5157], ["O", "4a", 0.1189, 0.3218, 0.7006], ["O", "4a", 0.1328, 0.371, 0.232], ["O", "4a", 0.213, 0.0133, 1.0199]], "relaxed_in": "r²SCAN+U (U = 3 eV on W)", "starting_structure": "a measured one from the Crystallography Open Database"}, "values": {"sites": {"W": {"Vzz_1e21_V_per_m2": -3.17, "asymmetry": 0.36}, "P": {"Vzz_1e21_V_per_m2": -0.83, "asymmetry": 0.76}, "O1": {"Vzz_1e21_V_per_m2": 3.0, "asymmetry": 0.5, "Vzz_axis": "towards a neighbouring W", "isotope": "17O", "quadrupole_coupling_size_MHz": 1.86, "highest_NQR_line_MHz": 0.534}, "O2": {"Vzz_1e21_V_per_m2": 11.2, "asymmetry": 0.13, "Vzz_axis": "towards a neighbouring P", "isotope": "17O", "quadrupole_coupling_size_MHz": 6.94, "highest_NQR_line_MHz": 2.08}, "O3": {"Vzz_1e21_V_per_m2": 11.4, "asymmetry": 0.18, "Vzz_axis": "towards a neighbouring P", "isotope": "17O", "quadrupole_coupling_size_MHz": 7.07, "highest_NQR_line_MHz": 2.11}, "O4": {"Vzz_1e21_V_per_m2": 10.2, "asymmetry": 0.1, "Vzz_axis": "towards a neighbouring P", "isotope": "17O", "quadrupole_coupling_size_MHz": 6.29, "highest_NQR_line_MHz": 1.88}, "O5": {"Vzz_1e21_V_per_m2": 11.6, "asymmetry": 0.1, "Vzz_axis": "towards a neighbouring P", "isotope": "17O", "quadrupole_coupling_size_MHz": 7.16, "highest_NQR_line_MHz": 2.14}}}, "ground_state": {"method": "r²SCAN+U", "program": "dft", "energy_above_hull_meV_per_atom": 6, "magnetic_order": "ferromagnetic"}, "notes_on_the_results": {"notes": ["By Löwdin's projections, O2's p orbital along the axis of Vzz holds 1.53 electrons, and the two across it 1.79 each on average; O3's p orbital along the axis of Vzz holds 1.54 electrons, and the two across it 1.79 each on average; O5's p orbital along the axis of Vzz holds 1.53 electrons, and the two across it 1.79 each on average. These counts move charge from anions to cations, so they compare only between sites with like neighbours, and to about 0.03 electron. In our tests such counts followed large changes of a gradient, but not always those of about 10%.", "The remaining notes are on the crystal's structure and ground state.", "The crystal lies 6 meV per atom above another structure of this formula, one from the Materials Project in space group P2_12_12_1.", "The electrons with a U may settle in several states, and this is the lowest that a search found in this cell."]}, "run_times": {"this_property": ["r²SCAN+U single point with electric field gradients (28 atoms, 144 k-points, spin-polarised): 2.0 min on 16 vCPUs (AMD EPYC).", "r²SCAN+U single point (28 atoms, 144 k-points, spin-polarised): 1.8 min on 16 vCPUs (AMD EPYC).", "Together these used 61 vCPU-minutes."]}}